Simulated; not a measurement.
{"material": "Nb₃Sn on InP(110)", "family": "metallic compounds on III–V and II–VI semiconductors", "design": {"semiconductor": "InP", "face": "(110)", "contact": "Nb3Sn"}, "name": "Nb₃Sn on InP(110)", "semiconductor": "InP", "semiconductor_face": "(110)", "contact": "Nb3Sn", "contact_structure": "relaxed from COD 1523423", "contact_space_group": "Pm-3n", "spin": "none, so any magnetic order is left out", "terminating_element": null, "segregated_element": null, "method": "Periodic cells of alternating semiconductor and contact, each with two interfaces and its own orientation of the contact, which takes the strain. The learned potential PET-MAD chose each cell's endings and arrangement. Our DFT code then relaxed all but the semiconductor's middle in r²SCAN (PAW, 480 eV). A barrier joins r²SCAN's Fermi level to the bulk's HSE06 band edges through the electrostatic potential in that middle, with spin–orbit coupling in the valence edge. It and the interface energy are means of the cell's two interfaces. The interface energy is against the bulk semiconductor and the strained contact, whose strain energy is the learned potential's, at the chemical potentials given, and against the pure element for any added atoms. A relaxation has settled once its forces are under 0.12 eV/Å and the next step promises under 0.03 eV, or once they are under 0.35 eV/Å and two steps have gained under 0.03 eV.", "check_against_measurements": {"summary": "This method failed its comparison with measurements on such contacts. Against 47 published barriers of cleanly laid contacts on III–V crystals, nearly all pure metals and two on an antimony-covered face, it was 0.30 eV off (root mean square), and 0.19 eV too low on average. The difference between two contacts on one crystal was 0.22 eV off, which is worse than the 0.17 eV of predicting none, though the difference between two semiconductors under one metal did beat that. These compounds, the ordered alloys and interface energies are unchecked. So these values are this method's, and aren't known to be a real contact's.", "properties": {}}, "notes": ["every interface is clean and at 0 K; the search lets the outer 3 to 4 Å of each crystal mix, which for a reactive metal can take up most or all of the contact, as that may be only 11 Å thick", "the search is short and can miss the lowest arrangement, and the barriers have no image lowering or band bending", "the k-mesh is shifted to leave out the zone's centre, so states at a band's very edge aren't sampled; a negative barrier means that the Fermi level lies in the band, and its size is rough", "VASP supplied the band edges' small steps from the k-mesh to the true extrema, and the spin–orbit shift"], "caution": "Some of these results are doubtful; see the notes after them.", "electron_barrier_eV": 0.4, "hole_barrier_eV": 0.94, "hse06_band_gap_eV": 1.34, "interface_energy_J_per_m2": 0.09, "values_are": "means over the cells", "cells_without_a_result": 0, "barrier_standard_error_eV": 0.14, "barrier_standard_error_is": "from the 0.14 eV by which such a contact's cells usually scatter", "chemical_potentials_against_the_elements_eV": {"In": -0.38, "P": -0.38, "Nb": -0.17, "Sn": -0.51}, "cells": [{"contact_face": "(110)", "contact_strains_percent": [-3.6, -3.6], "area_angstrom2": 73.9, "formula": "In35Nb51P39Sn12", "electron_barrier_eV": 0.4, "hole_barrier_eV": 0.94, "interface_energy_J_per_m2": 0.09, "rough_electron_barriers_at_the_semiconductors_upper_and_lower_faces_from_the_field_in_its_middle_eV": [0.45, 0.34], "depth_of_the_deepest_atom_whose_bonding_differs_from_the_bulks_angstrom": 4.1, "k_mesh": [4, 4, 1], "largest_force_eV_per_angstrom": 0.093, "relaxation_settled": true, "thickest_mixed_layer_angstrom": 2.5, "contact_atoms": 63, "contact_atoms_over_3.6_angstrom_from_the_semiconductors": 36, "structure_from_the_learned_potential": {"lattice_angstrom": [[4.174, 5.904, 0.0], [-8.349, 5.904, 0.0], [-3.471, 2.719, 40.088]], "species": ["Sn", "Sn", "Sn", "Sn", "Nb", "Nb", "Nb", "Nb", "Nb", "Nb", "Nb", "Nb", "Nb", "Nb", "Nb", "Nb", "P", "P", "P", "In", "P", "Nb", "In", "P", "In", "P", "In", "P", "P", "In", "In", "In", "P", "P", "In", "In", "P", "In", "P", "In", "In", "In", "P", "P", "P", "In", "In", "In", "P", "P", "P", "In", "In", "In", "P", "P", "P", "In", "In", "In", "P", "P", "P", "In", "In", "In", "P", "P", "P", "In", "In", "In", "P", "P", "P", "In", "In", "P", "P", "In", "P", "In", "P", "In", "Nb", "P", "P", "Nb", "In", "In", "P", "P", "P", "Nb", "Nb", "Nb", "Nb", "Nb", "Nb", "Nb", "Nb", "Nb", "Nb", "Nb", "Nb", "Sn", "Sn", "Sn", "Sn", "Nb", "Nb", "Nb", "Nb", "Nb", "Nb", "Nb", "Nb", "Nb", "Nb", "Nb", "Nb", "Sn", "Sn", "Sn", "Sn", "Nb", "Nb", "Nb", "Nb", "Nb", "Nb", "Nb", "Nb", "Nb", "Nb", "Nb", "Nb"], "cartesian_positions_angstrom": [[-5.966, 9.193, -17.006], [-1.786, 1.796, -16.947], [-5.936, 4.783, -16.938], [-1.847, 6.159, -16.929], [-3.331, 8.499, -16.092], [-0.262, 8.384, -16.092], [0.828, 5.512, -16.023], [-4.421, 11.357, -15.943], [-5.903, 7.017, -15.088], [0.305, 2.571, -15.082], [-1.815, 3.937, -14.864], [-3.885, 5.462, -14.762], [-1.34, 6.9, -14.039], [-2.225, 9.922, -13.982], [-5.615, 9.636, -13.836], [1.704, 7.122, -13.798], [-3.742, 7.829, -13.762], [0.42, 4.859, -13.711], [-4.083, 3.097, -13.697], [-8.113, 6.27, -13.256], [-2.124, 5.007, -12.58], [-0.283, 3.062, -12.164], [-5.056, 5.643, -11.889], [-6.19, 8.188, -11.733], [-3.75, 9.899, -11.492], [-1.839, 1.329, -11.342], [-0.38, 6.776, -11.141], [0.022, 4.548, -9.65], [-4.237, 4.626, -9.528], [-2.142, 3.145, -9.455], [-1.788, 8.632, -9.326], [2.093, 3.039, -9.274], [-3.99, 10.061, -9.037], [-2.1, 1.546, -7.391], [0.057, 5.855, -7.328], [-4.196, 5.906, -7.319], [-6.288, 7.38, -7.291], [-0.021, 0.066, -7.264], [-2.034, 7.273, -7.212], [-2.087, 8.855, -5.218], [-6.262, 8.855, -5.218], [-2.087, 2.952, -5.218], [-4.174, 4.428, -5.218], [-4.174, 10.331, -5.218], [0.0, 4.428, -5.218], [-4.174, 5.904, -3.131], [-4.174, 11.807, -3.131], [0.0, 5.904, -3.131], [-2.087, 7.38, -3.131], [-6.262, 7.38, -3.131], [2.087, 7.38, -3.131], [-2.087, 8.855, -1.044], [-6.262, 8.855, -1.044], [-2.087, 2.952, -1.044], [-4.174, 4.428, -1.044], [-4.174, 10.331, -1.044], [0.0, 4.428, -1.044], [-4.174, 5.904, 1.044], [-8.349, 5.904, 1.044], [0.0, 5.904, 1.044], [-2.087, 7.38, 1.044], [-6.262, 7.38, 1.044], [2.087, 7.38, 1.044], [-2.087, 8.855, 3.131], [-6.262, 8.855, 3.131], [-2.087, 2.952, 3.131], [-4.174, 4.428, 3.131], [-4.174, 10.331, 3.131], [0.0, 4.428, 3.131], [-4.174, 5.904, 5.218], [-8.349, 5.904, 5.218], [0.0, 5.904, 5.218], [-2.087, 7.38, 5.218], [-6.262, 7.38, 5.218], [2.087, 7.38, 5.218], [-6.117, 8.984, 7.115], [-2.182, 9.021, 7.184], [-4.213, 4.547, 7.329], [-0.103, 4.297, 7.355], [-2.298, 2.809, 7.425], [-4.209, 10.565, 7.519], [0.726, 6.501, 8.982], [-1.789, 7.295, 9.048], [-4.05, 5.952, 9.534], [0.557, 3.516, 9.677], [-5.529, 8.409, 9.674], [-0.628, 1.42, 9.809], [2.946, 4.976, 10.326], [-1.773, 9.22, 10.637], [-7.172, 6.061, 11.397], [0.893, 4.51, 11.935], [-3.135, 3.087, 12.033], [-3.246, 7.36, 12.179], [-0.726, 2.333, 12.169], [-5.666, 8.436, 12.227], [-1.602, 5.309, 12.305], [-4.598, 5.15, 12.361], [0.983, 6.723, 13.312], [3.07, 5.244, 13.319], [-3.184, 9.673, 13.37], [-1.085, 8.181, 13.436], [-6.821, 6.762, 14.206], [0.461, 3.734, 14.293], [-2.603, 3.854, 14.364], [-3.727, 6.688, 14.47], [-1.094, 1.555, 15.27], [-5.29, 4.507, 15.316], [-5.27, 8.948, 15.302], [-1.055, 5.998, 15.347], [0.49, 8.212, 16.329], [-3.696, 11.189, 16.286], [1.526, 5.242, 16.312], [-2.658, 8.215, 16.343], [0.991, 2.299, 17.241], [-3.178, 5.251, 17.278], [-1.086, 3.765, 17.261], [-5.274, 6.734, 17.266], [-0.572, 6.724, 18.211], [-4.756, 9.667, 18.182], [2.573, 6.749, 18.186], [-1.599, 9.696, 18.203], [0.998, 4.517, 19.208], [-3.178, 7.466, 19.221], [-3.175, 3.042, 19.225], [-7.359, 5.982, 19.203], [-1.603, 5.264, 20.235], [-5.781, 8.22, 20.224], [-0.579, 2.282, 20.234], [-4.76, 5.238, 20.238], [3.083, 5.249, 21.169], [-1.092, 8.214, 21.178], [1.006, 6.736, 21.174], [-3.187, 9.676, 21.184], [-2.667, 3.755, 22.143], [-6.835, 6.709, 22.088], [0.469, 3.781, 22.098], [-3.702, 6.735, 22.103]]}, "structure_relaxed_in_r2scan": {"lattice_angstrom": [[4.174, 5.904, 0.0], [-8.349, 5.904, 0.0], [-3.388, 2.706, 40.153]], "species": ["Sn", "Sn", "Sn", "Sn", "Nb", "Nb", "Nb", "Nb", "Nb", "Nb", "Nb", "Nb", "Nb", "Nb", "Nb", "Nb", "P", "P", "P", "In", "P", "Nb", "In", "P", "In", "P", "In", "P", "P", "In", "In", "In", "P", "P", "In", "In", "P", "In", "P", "In", "In", "In", "P", "P", "P", "In", "In", "In", "P", "P", "P", "In", "In", "In", "P", "P", "P", "In", "In", "In", "P", "P", "P", "In", "In", "In", "P", "P", "P", "In", "In", "In", "P", "P", "P", "In", "In", "P", "P", "In", "P", "In", "P", "In", "Nb", "P", "P", "Nb", "In", "In", "P", "P", "P", "Nb", "Nb", "Nb", "Nb", "Nb", "Nb", "Nb", "Nb", "Nb", "Nb", "Nb", "Nb", "Sn", "Sn", "Sn", "Sn", "Nb", "Nb", "Nb", "Nb", "Nb", "Nb", "Nb", "Nb", "Nb", "Nb", "Nb", "Nb", "Sn", "Sn", "Sn", "Sn", "Nb", "Nb", "Nb", "Nb", "Nb", "Nb", "Nb", "Nb", "Nb", "Nb", "Nb", "Nb"], "cartesian_positions_angstrom": [[-5.998, 9.145, -16.982], [-1.826, 1.769, -16.973], [-5.947, 4.788, -16.949], [-1.882, 6.122, -16.968], [-3.347, 8.49, -16.14], [-0.303, 8.356, -16.14], [0.799, 5.474, -16.074], [-4.451, 11.338, -15.956], [-5.953, 6.98, -15.018], [0.258, 2.499, -15.086], [-1.832, 3.917, -14.859], [-3.895, 5.454, -14.805], [-1.357, 6.878, -14.107], [-2.229, 9.876, -13.98], [-5.638, 9.608, -13.918], [1.692, 7.097, -13.88], [-3.746, 7.834, -13.847], [0.43, 4.839, -13.75], [-4.1, 3.067, -13.777], [-8.185, 6.196, -13.237], [-2.243, 5.042, -12.586], [-0.182, 3.023, -12.215], [-5.011, 5.586, -11.871], [-6.127, 8.124, -11.705], [-3.741, 9.821, -11.519], [-1.84, 1.342, -11.41], [-0.412, 6.735, -11.16], [0.029, 4.557, -9.594], [-4.235, 4.6, -9.502], [-2.122, 3.14, -9.493], [-1.8, 8.624, -9.312], [2.087, 3.032, -9.27], [-4.005, 10.07, -9.067], [-2.097, 1.559, -7.397], [0.06, 5.862, -7.325], [-4.194, 5.905, -7.318], [-6.284, 7.377, -7.276], [-0.022, 0.064, -7.273], [-2.04, 7.269, -7.194], [-2.087, 8.855, -5.218], [-6.262, 8.855, -5.218], [-2.087, 2.952, -5.218], [-4.174, 4.428, -5.218], [-4.174, 10.331, -5.218], [0.0, 4.428, -5.218], [-4.174, 5.904, -3.131], [-4.174, 11.807, -3.131], [0.0, 5.904, -3.131], [-2.087, 7.38, -3.131], [-6.262, 7.38, -3.131], [2.087, 7.38, -3.131], [-2.087, 8.855, -1.044], [-6.262, 8.855, -1.044], [-2.087, 2.952, -1.044], [-4.174, 4.428, -1.044], [-4.174, 10.331, -1.044], [0.0, 4.428, -1.044], [-4.174, 5.904, 1.044], [-8.349, 5.904, 1.044], [0.0, 5.904, 1.044], [-2.087, 7.38, 1.044], [-6.262, 7.38, 1.044], [2.087, 7.38, 1.044], [-2.087, 8.855, 3.131], [-6.262, 8.855, 3.131], [-2.087, 2.952, 3.131], [-4.174, 4.428, 3.131], [-4.174, 10.331, 3.131], [0.0, 4.428, 3.131], [-4.174, 5.904, 5.218], [-8.349, 5.904, 5.218], [0.0, 5.904, 5.218], [-2.087, 7.38, 5.218], [-6.262, 7.38, 5.218], [2.087, 7.38, 5.218], [-6.165, 8.988, 7.135], [-2.228, 9.026, 7.17], [-4.273, 4.561, 7.327], [-0.146, 4.319, 7.391], [-2.373, 2.794, 7.433], [-4.252, 10.574, 7.502], [0.689, 6.543, 9.023], [-1.873, 7.319, 9.043], [-4.045, 5.891, 9.568], [0.52, 3.597, 9.746], [-5.602, 8.436, 9.702], [-0.47, 1.359, 9.871], [2.89, 4.969, 10.355], [-1.85, 9.221, 10.635], [-7.178, 5.961, 11.5], [0.954, 4.404, 12.074], [-3.024, 3.087, 12.081], [-3.183, 7.246, 12.242], [-0.684, 2.214, 12.205], [-5.612, 8.345, 12.272], [-1.514, 5.249, 12.37], [-4.584, 5.065, 12.352], [1.076, 6.69, 13.328], [3.109, 5.159, 13.406], [-3.145, 9.569, 13.427], [-1.019, 8.113, 13.404], [-6.785, 6.678, 14.238], [0.511, 3.634, 14.392], [-2.566, 3.767, 14.429], [-3.699, 6.591, 14.503], [-1.05, 1.474, 15.339], [-5.248, 4.412, 15.353], [-5.218, 8.861, 15.339], [-0.998, 5.941, 15.346], [0.541, 8.142, 16.416], [-3.639, 11.111, 16.369], [1.58, 5.175, 16.378], [-2.602, 8.132, 16.413], [1.041, 2.251, 17.286], [-3.131, 5.18, 17.301], [-1.029, 3.712, 17.288], [-5.21, 6.655, 17.295], [-0.537, 6.658, 18.203], [-4.7, 9.602, 18.177], [2.624, 6.696, 18.194], [-1.555, 9.626, 18.221], [1.057, 4.474, 19.244], [-3.141, 7.392, 19.26], [-3.122, 2.985, 19.264], [-7.311, 5.926, 19.232], [-1.542, 5.206, 20.33], [-5.742, 8.166, 20.305], [-0.514, 2.238, 20.295], [-4.715, 5.172, 20.311], [3.136, 5.211, 21.211], [-1.052, 8.156, 21.214], [1.062, 6.688, 21.228], [-3.139, 9.612, 21.208], [-2.631, 3.713, 22.132], [-6.786, 6.659, 22.07], [0.518, 3.755, 22.081], [-3.642, 6.672, 22.121]]}}], "notes_on_the_results": {"notes": ["in cell 1 the two interfaces together are rich in the semiconductor's anions, as the search could choose among a face's endings and add atoms; a real contact with fewer to draw on could have another barrier", "the chemical potentials given are in the middle of the range that the two crystals allow; the search could add or remove atoms at those, as if from a reservoir, and the interface energy includes what that gained; had the two crystals been their only source, with pure elements left over, the same cells would give about 0.5 J/m², or less if those elements reacted in turn", "in its cell the two crystals have mixed, so the interface isn't abrupt: the barrier there is that of the mixed layer found, and not of the contact's own crystal and face, and the interface energy includes the heat of that reaction, as far as this thin cell and short search let it go"]}, "run_times": ["structure search with the learned potential PET-MAD (137 atoms): 764 s on 16 vCPUs (AMD EPYC).", "r²SCAN relaxation in our DFT code (137 atoms): 262 s on 16 vCPUs (AMD EPYC).", "r²SCAN single point in our DFT code (137 atoms): 883 s on 16 vCPUs (AMD EPYC)."]}